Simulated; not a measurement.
{"formula": "IrBr3Cl", "space_group": "Cc", "property": "plasma frequency and Fermi velocity", "method": {"name": "r²SCAN+rVV10", "program": "The DFT code and BoltzTraP2 26.3.1", "known_error": "In our tests on 28 metals, its plasma frequencies missed the measured ones by 13% in the median and were mostly too high, most of all in the magnets Fe and FeSn, at 1.7 and 2.6 times the measured."}, "notes": ["BoltzTraP2 interpolated the bands from 631 irreducible k-points. The sums over the Fermi surface are at 300 K, without spin–orbit coupling, averaged over magnetic domains. The plasma frequency is Drude's, unscreened. All electrons are taken to have one mean free path λ, which isn't calculated. Correlations that make electrons heavier are left out.", "These are the figures of the magnetic order that is given, and can change much with that order.", "The remaining notes are on the crystal's structure and ground state.", "Without a U, r²SCAN+rVV10 can turn an insulating oxide or halide with moments into a metal.", "The magnetic orders were compared without spin–orbit coupling, which is strong on Ir, and can change which is lowest.", "r²SCAN+rVV10 can give a metal moments that are too large, or that the real one lacks, and can choose the wrong order."], "caution": "The crystal's structure or ground state is in some doubt; see the notes after the results.", "structure": {"cell": {"a": 7.163, "b": 14.078, "c": 6.296, "beta": 124.94}, "sites": [["Ir", "4a", 0, 0.0673, 0], ["Br", "4a", 0.229, 0.0639, 0.4821], ["Br", "4a", 0.2501, 0.1838, 0.0088], ["Br", "4a", 0.2663, 0.4382, 0.0172], ["Cl", "4a", 0.2625, 0.3217, 0.4878]], "relaxed_in": "r²SCAN+rVV10", "starting_structure": "a calculated one from the Alexandria database"}, "values": {"plasma_frequency_eV": 0.45, "rms_fermi_velocity_1e5_m_per_s": 0.8, "resistivity_times_mean_free_path_1e-16_ohm_m2": 236, "lowest_plasma_frequency_eV": 0.36, "highest_plasma_frequency_eV": 0.55, "resistivity_times_mean_free_path_along_best_axis_1e-16_ohm_m2": 197, "resistivity_times_mean_free_path_along_worst_axis_1e-16_ohm_m2": 305}, "ground_state": {"method": "r²SCAN+rVV10", "program": "dft", "energy_above_hull_meV_per_atom": 50, "magnetic_order": "antiferromagnetic", "kind_of_order_is_decided_in_this_method": false}, "notes_on_the_results": {"notes": ["The plasma frequency is 0.55 eV at 10° from c, 0.43 along b and 0.36 at 10° from the normal to the bc plane, with a root mean square of 0.45. On their own k-mesh, these sums have 0.32 states per eV and atom at the Fermi level.", "The resistivity times λ is 197 × 10⁻¹⁶ Ω m² at 3° from c, 229 along b and 305 at 3° from the normal to the bc plane, with a harmonic mean of 236.", "The remaining notes are on the crystal's structure and ground state.", "The magnetic order is undecided, since the lowest states are too close to rank with confidence.", "Spin–orbit coupling takes the ground state's density of states at the Fermi level from 0.37 to 0.46 per eV per atom."]}, "run_times": {"this_property": ["r²SCAN+rVV10 single point with band energies, 6 runs (20 atoms, 192 k-points, spin-polarised): from 3.4 min (bands at 86 k-points) to 6.0 min (bands at 218 k-points) on 16 vCPUs (Intel Xeon), summing to 27 min.", "BoltzTraP2, band interpolation and Boltzmann transport, 3 runs (20 atoms): from 4 s (14 bands, 86 irreducible k-points) to 4 s (16 bands, 631 irreducible k-points) on 4 vCPUs (AMD EPYC), summing to 12 s.", "Together these used 7.2 vCPU-hours."]}}